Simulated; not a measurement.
{"formula": "La2PN4", "space_group": "Pnma", "property": "phonon spectrum", "method": {"name": "harmonic phonons by finite displacements in r²SCAN", "program": "Our DFT code for the forces and phonopy 4.13 for the interpolation, with our own scripts for the force constants and sums", "known_error": "In our tests of r²SCAN, 11 of 136 crystals with a measured structure had an imaginary mode, and in 7 crystals whose lowest mode was at 20i to 73i cm⁻¹, VASP's lay within 9 cm⁻¹ of it."}, "notes": ["The force constants are from frozen waves at 8 distinct wavevectors, on a superlattice that is at least 11 Å across.", "The electrons are smeared by 0.15 eV, which weakens any anomaly that comes from the Fermi surface.", "The zone's boundary is listed only where a wave doubles the cell.", "The k-points can move a metal's low modes far: in our tests a denser mesh raised one by half in one metal, and made a large imaginary one real in another.", "The spectrum is that of this magnetic state, and weak moments that the real metal lacks could hide an instability.", "The dispersion's lines are in the reciprocal axes of the conventional cell, and run from Γ up to the wave that doubles the primitive cell. A point with * is interpolated, which is least sure for the lowest branches, and can make a real mode imaginary. A mode with * that lies below the lowest calculated one may be the interpolation's own error.", "A negative frequency is an imaginary one.", "Wavevectors q are in the reciprocal axes of the conventional cell."], "caution": "Some of these results are doubtful; see the notes after them.", "values": {"has_imaginary_modes": true, "most_imaginary_frequency_cm-1": -83, "most_imaginary_at": "Γ", "highest_frequency_cm-1": 961, "optical_frequencies_at_gamma_cm-1": [-83, -64, 55, 64, 68, 69, 70, 71, 78, 79, 89, 95, 107, 109, 110, 110, 112, 117, 123, 131, 133, 138, 145, 154, 159, 162, 169, 174, 174, 174, 193, 194, 206, 212, 219, 223, 226, 236, 242, 242, 253, 254, 262, 272, 292, 335, 342, 370, 385, 389, 392, 398, 416, 438, 454, 457, 459, 473, 474, 479, 484, 496, 500, 500, 515, 832, 846, 855, 861, 878, 883, 892, 906, 914, 918, 920, 926, 926, 927, 933, 935], "frequencies_at_zone_boundary_cm-1": {"q = (1/2, 0, 0)": [-81, -81, 43, 43, 60, 60, 70, 70, 79, 79, 82, 82, 93, 93, 102, 102, 109, 109, 114, 114, 120, 120, 126, 126, 132, 132, 148, 148, 159, 159, 182, 182, 205, 205, 213, 213, 217, 217, 220, 220, 220, 220, 257, 257, 272, 272, 298, 298, 360, 360, 368, 368, 383, 383, 398, 398, 450, 450, 456, 456, 460, 460, 478, 478, 496, 496, 499, 499, 841, 841, 856, 856, 885, 885, 888, 888, 920, 920, 924, 924, 926, 926, 927, 927], "q = (0, 0, 1/2)": [-80, -80, 35, 35, 49, 49, 61, 61, 63, 63, 73, 73, 100, 100, 106, 106, 112, 112, 115, 115, 129, 129, 135, 135, 140, 140, 150, 150, 167, 167, 183, 183, 189, 189, 199, 199, 203, 203, 213, 213, 234, 234, 246, 246, 248, 248, 279, 279, 339, 339, 372, 372, 395, 395, 413, 413, 439, 439, 458, 458, 477, 477, 481, 481, 493, 493, 511, 511, 836, 836, 858, 858, 879, 879, 901, 901, 915, 915, 922, 922, 927, 927, 934, 934], "q = (1/2, 0, 1/2)": [-53, -53, -12, -12, 60, 60, 62, 62, 90, 90, 91, 91, 95, 95, 98, 98, 110, 110, 115, 115, 122, 122, 124, 124, 133, 133, 151, 151, 165, 165, 188, 188, 195, 195, 199, 199, 212, 212, 217, 217, 222, 222, 254, 254, 277, 277, 290, 290, 362, 362, 368, 368, 386, 386, 393, 393, 451, 451, 457, 457, 460, 460, 478, 478, 496, 496, 499, 499, 844, 844, 852, 852, 886, 886, 888, 888, 920, 920, 925, 925, 926, 926, 927, 927], "q = (0, 1/2, 0)": [-36, -36, 38, 38, 57, 57, 60, 60, 83, 83, 85, 85, 98, 98, 100, 100, 115, 115, 121, 121, 132, 132, 148, 148, 149, 149, 155, 155, 178, 178, 189, 189, 205, 205, 207, 207, 218, 218, 242, 242, 249, 249, 257, 257, 261, 261, 272, 272, 361, 361, 372, 372, 394, 394, 406, 406, 446, 446, 451, 451, 481, 481, 502, 502, 506, 506, 512, 512, 848, 848, 850, 850, 877, 877, 888, 888, 902, 902, 902, 902, 944, 944, 961, 961], "q = (1/2, 1/2, 1/2)": [-14, -14, -14, -14, 75, 75, 75, 75, 86, 86, 86, 86, 103, 103, 103, 103, 112, 112, 112, 112, 136, 136, 136, 136, 157, 157, 157, 157, 169, 169, 169, 169, 216, 216, 216, 216, 231, 231, 231, 231, 259, 259, 259, 259, 296, 296, 296, 296, 368, 368, 368, 368, 389, 389, 389, 389, 460, 460, 460, 460, 480, 480, 480, 480, 502, 502, 502, 502, 848, 848, 848, 848, 880, 880, 880, 880, 901, 901, 901, 901, 952, 952, 952, 952], "q = (0, 1/2, 1/2)": [25, 25, 48, 48, 51, 51, 65, 65, 81, 81, 88, 88, 94, 94, 96, 96, 104, 104, 124, 124, 131, 131, 143, 143, 149, 149, 170, 170, 176, 176, 185, 185, 197, 197, 215, 215, 224, 224, 233, 233, 251, 251, 257, 257, 259, 259, 284, 284, 361, 361, 369, 369, 402, 402, 403, 403, 446, 446, 450, 450, 486, 486, 491, 491, 511, 511, 514, 514, 846, 846, 853, 853, 880, 880, 887, 887, 902, 902, 902, 902, 944, 944, 960, 960], "q = (1/2, 1/2, 0)": [36, 36, 36, 36, 69, 69, 69, 69, 84, 84, 84, 84, 108, 108, 108, 108, 114, 114, 114, 114, 137, 137, 137, 137, 157, 157, 157, 157, 171, 171, 171, 171, 213, 213, 213, 213, 230, 230, 230, 230, 258, 258, 258, 258, 291, 291, 291, 291, 365, 365, 365, 365, 398, 398, 398, 398, 460, 460, 460, 460, 479, 479, 479, 479, 504, 504, 504, 504, 848, 848, 848, 848, 879, 879, 879, 879, 901, 901, 901, 901, 952, 952, 952, 952]}, "dispersion_cm-1": {"(ζ, 0, 0)": {"ζ = 0": [-83, -64, 0, 0, 0, 55, 64, 68, 69, 70, 71, 78, 79, 89, 95, 107, 109, 110, 110, 112, 117, 123, 131, 133, 138, 145, 154, 159, 162, 169, 174, 174, 174, 193, 194, 206, 212, 219, 223, 226, 236, 242, 242, 253, 254, 262, 272, 292, 335, 342, 370, 385, 389, 392, 398, 416, 438, 454, 457, 459, 473, 474, 479, 484, 496, 500, 500, 515, 832, 846, 855, 861, 878, 883, 892, 906, 914, 918, 920, 926, 926, 927, 933, 935], "ζ = 1/4*": [-82, -56, -51, 36, 54, 57, 64, 67, 70, 82, 88, 89, 94, 96, 96, 102, 104, 110, 110, 112, 116, 119, 120, 134, 136, 136, 153, 155, 162, 164, 170, 182, 190, 194, 196, 209, 218, 219, 223, 231, 232, 232, 235, 241, 270, 275, 291, 294, 343, 348, 374, 382, 386, 386, 388, 414, 442, 449, 456, 458, 468, 474, 480, 480, 493, 495, 500, 510, 834, 847, 853, 860, 881, 883, 889, 899, 915, 921, 922, 925, 926, 927, 929, 933], "ζ = 3/8*": [-83, -73, -18, 52, 58, 60, 66, 69, 75, 84, 86, 87, 94, 97, 98, 102, 109, 110, 111, 115, 115, 118, 124, 127, 132, 138, 143, 155, 157, 163, 177, 183, 199, 202, 202, 215, 217, 218, 219, 225, 225, 226, 244, 253, 270, 278, 294, 299, 351, 355, 373, 378, 380, 384, 389, 408, 447, 448, 455, 457, 461, 470, 475, 479, 495, 495, 499, 505, 837, 845, 854, 859, 884, 884, 887, 893, 917, 923, 924, 925, 925, 926, 926, 931], "ζ = 1/2": [-81, -81, 43, 43, 60, 60, 70, 70, 79, 79, 82, 82, 93, 93, 102, 102, 109, 109, 114, 114, 120, 120, 126, 126, 132, 132, 148, 148, 159, 159, 182, 182, 205, 205, 213, 213, 217, 217, 220, 220, 220, 220, 257, 257, 272, 272, 298, 298, 360, 360, 368, 368, 383, 383, 398, 398, 450, 450, 456, 456, 460, 460, 478, 478, 496, 496, 499, 499, 841, 841, 856, 856, 885, 885, 888, 888, 920, 920, 924, 924, 926, 926, 927, 927]}, "(0, ζ, 0)": {"ζ = 0": [-83, -64, 0, 0, 0, 55, 64, 68, 69, 70, 71, 78, 79, 89, 95, 107, 109, 110, 110, 112, 117, 123, 131, 133, 138, 145, 154, 159, 162, 169, 174, 174, 174, 193, 194, 206, 212, 219, 223, 226, 236, 242, 242, 253, 254, 262, 272, 292, 335, 342, 370, 385, 389, 392, 398, 416, 438, 454, 457, 459, 473, 474, 479, 484, 496, 500, 500, 515, 832, 846, 855, 861, 878, 883, 892, 906, 914, 918, 920, 926, 926, 927, 933, 935], "ζ = 1/4*": [-67, -56, -25, 43, 57, 59, 60, 61, 79, 82, 89, 94, 96, 96, 103, 105, 105, 107, 109, 117, 123, 128, 134, 138, 144, 150, 155, 161, 170, 173, 181, 186, 192, 202, 206, 214, 215, 220, 222, 241, 244, 245, 245, 252, 257, 262, 265, 269, 339, 362, 383, 383, 385, 386, 395, 419, 441, 445, 451, 459, 476, 479, 490, 493, 503, 503, 504, 514, 836, 847, 854, 858, 877, 883, 885, 901, 905, 905, 908, 909, 935, 939, 952, 952], "ζ = 1/2": [-36, -36, 38, 38, 57, 57, 60, 60, 83, 83, 85, 85, 98, 98, 100, 100, 115, 115, 121, 121, 132, 132, 148, 148, 149, 149, 155, 155, 178, 178, 189, 189, 205, 205, 207, 207, 218, 218, 242, 242, 249, 249, 257, 257, 261, 261, 272, 272, 361, 361, 372, 372, 394, 394, 406, 406, 446, 446, 451, 451, 481, 481, 502, 502, 506, 506, 512, 512, 848, 848, 850, 850, 877, 877, 888, 888, 902, 902, 902, 902, 944, 944, 961, 961]}, "(0, 0, ζ)": {"ζ = 0": [-83, -64, 0, 0, 0, 55, 64, 68, 69, 70, 71, 78, 79, 89, 95, 107, 109, 110, 110, 112, 117, 123, 131, 133, 138, 145, 154, 159, 162, 169, 174, 174, 174, 193, 194, 206, 212, 219, 223, 226, 236, 242, 242, 253, 254, 262, 272, 292, 335, 342, 370, 385, 389, 392, 398, 416, 438, 454, 457, 459, 473, 474, 479, 484, 496, 500, 500, 515, 832, 846, 855, 861, 878, 883, 892, 906, 914, 918, 920, 926, 926, 927, 933, 935], "ζ = 1/4*": [-87, -67, 27, 27, 42, 47, 60, 66, 67, 70, 72, 74, 91, 95, 97, 108, 111, 112, 115, 115, 120, 120, 131, 132, 137, 145, 151, 159, 167, 173, 173, 174, 180, 192, 194, 202, 210, 215, 218, 226, 228, 239, 241, 249, 257, 259, 264, 291, 336, 341, 371, 376, 393, 397, 401, 416, 438, 447, 457, 458, 474, 478, 480, 482, 490, 498, 506, 514, 833, 842, 856, 860, 878, 881, 896, 905, 914, 917, 921, 924, 927, 927, 933, 934], "ζ = 1/2": [-80, -80, 35, 35, 49, 49, 61, 61, 63, 63, 73, 73, 100, 100, 106, 106, 112, 112, 115, 115, 129, 129, 135, 135, 140, 140, 150, 150, 167, 167, 183, 183, 189, 189, 199, 199, 203, 203, 213, 213, 234, 234, 246, 246, 248, 248, 279, 279, 339, 339, 372, 372, 395, 395, 413, 413, 439, 439, 458, 458, 477, 477, 481, 481, 493, 493, 511, 511, 836, 836, 858, 858, 879, 879, 901, 901, 915, 915, 922, 922, 927, 927, 934, 934]}}, "density_of_states": {"bin_width_cm-1": 50, "percent_of_modes": [2, 12, 14, 9, 11, 7, 1, 7, 3, 9, 3, 0, 0, 0, 0, 0, 2, 7, 9, 1], "percent_imaginary": 2.6}, "mean_frequency_cm-1": null, "zero_point_energy_meV_per_atom": null, "vibrational_entropy_J_per_K_mol_atoms": null, "isochoric_heat_capacity_J_per_K_mol_atoms": null}, "structure": {"cell": {"a": 7.135, "b": 5.648, "c": 9.781}, "sites": [["La", "4c", -0.0016, 0.25, 0.1959], ["La", "4c", 0.3426, 0.25, 0.9195], ["P", "4c", 0.2742, 0.25, 0.5799], ["N", "4c", 0.0029, 0.25, 0.9259], ["N", "4c", 0.1759, 0.25, 0.4276], ["N", "8d", 0.2018, 0.0132, 0.6577]], "relaxed_in": "r²SCAN", "starting_structure": "a calculated one from the Alexandria database"}, "ground_state": {"method": "r²SCAN", "program": "our DFT code", "energy_above_hull_meV_per_atom": 26, "magnetic_order": "ferromagnetic", "kind_of_order_is_decided_in_this_method": false}, "notes_on_the_results": {"notes": ["The imaginary modes weren't calculated again with more k-points, although too few can make one where the bands are steep.", "There are imaginary modes at 6 of the 8 wavevectors that were calculated. The lowest calculated mode is 83i cm⁻¹ at Γ. It has 81% of its kinetic energy on N and 19% on La. N moves furthest. So in r²SCAN the crystal would distort at 0 K, but that functional can invent such a mode in a magnetic metal. In our test it gave a stable ferromagnet (hcp Co) a mode of about 250i cm⁻¹ in two codes, where PBEsol has a real one at 266 cm⁻¹.", "The sums over the modes don't count as values, since they need every mode to be real. With every imaginary mode, which is 2.6% of all, taken as a real one of the same size, the sums over the zone give a mean frequency of 361 cm⁻¹, a zero-point energy of 67.2 meV per atom, and at 298 K an entropy of 24.1 and a heat capacity of 18.9 J/(K·mol of atoms). The lowest gap in the spectrum runs from 300 to 335 cm⁻¹.", "The forces are those of its calculated ferromagnetic order at 0 K.", "The remaining notes are on the crystal's structure and ground state.", "The magnetic order is undecided, since the lowest states are too close to rank with confidence. DFT often gives a metal weak moments that the real one lacks, so this one's may not be real.", "The ground state's Fermi level lies about 0.7 eV below a gap of about 2.4 eV, with 4 holes between them for every 28 atoms."]}, "run_times": {"this_property": ["Our DFT code, r²SCAN single point, 110 runs (spin-polarised): from 41 s (28 atoms, 128 k-points) to 3.4 min (56 atoms, 64 k-points) on 16 vCPUs (AMD EPYC), summing to 3.7 h.", "phonopy, phonon spectrum and thermal properties from given force constants (28 atoms): 2 s on 4 vCPUs (AMD EPYC).", "phonopy, phonon density of states from given force constants (28 atoms): 1 s on 4 vCPUs (AMD EPYC).", "phonopy, phonon dispersion from given force constants (28 atoms): 2 s on 4 vCPUs (AMD EPYC).", "Together these used 60 vCPU-hours."]}}